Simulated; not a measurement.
{"reaction": "[Hf(OH)4]2 → 2 Hf(OH)4", "what": "Splitting the dimer of tetrahydroxohafnium, in the gas", "ligands": {"OH": "hydroxo"}, "about": "Each species is calculated as one uncharged molecule in vacuum, in its lowest form found, whatever its form in a real solid, liquid or vapour. Molecules are chosen to fill series, and some have never been made.", "series": ["Splitting the dimer of M(OH)4, in the gas", "Splitting the dimer of HfZ4, in the gas"], "method": {"program": "The DFT code, in Gaussian basis sets, with all electrons and scalar relativity (X2C).", "structures": "Shapes, conformers and spins were searched with the learned potential OrbMol-v2. The lowest few of each spin were then relaxed in PBE0-D3(BJ), which also gave the harmonic vibrations. That used x2c-TZVPPall on C and H, and the energies' basis on other atoms.", "energies": "Single points on those structures, each with a search for lower electronic states, in x2c-TZVPPall (quadruple zeta from K on) with added diffuse functions, and with no counterpoise correction. Open shells are unrestricted, and so is a singlet where that lowers it. Each species has the spin that is lowest in ωB97M-V, which is the main method. ωB97M(2) is a double hybrid.", "CCSD(T)": "On restricted Hartree–Fock orbitals, in x2c-TZVPPall, plus MP2's change on going to x2c-QZVPPall with added diffuse functions. Hf to Hg instead have cc-pwCVTZ-PP and cc-pwCVQZ-PP, with core potentials. The valence is correlated, with any shells just under it, and the rest is frozen. It isn't extrapolated to a complete basis.", "thermal_terms": "An ideal gas at 1 bar, of rigid rotors with PBE0-D3(BJ)'s unscaled harmonic vibrations. The entropy of modes under about 100 cm⁻¹ is damped by Grimme's formula. Only one conformer counts, so entropies and free energies of floppy molecules are rough. All the methods share these terms, and the spin–orbit shift.", "charges_and_bond_orders": "Intrinsic charges and spin populations come from the DFT code's own form of intrinsic atomic orbitals, and bond orders are Wiberg–Mayer indices in similar orbitals.", "spin_orbit_coupling": "Its shift is that of self-consistent two-component PBE0, in a triple-zeta basis with spin–orbit core potentials on heavy atoms. A light degenerate radical has its first-order lowering instead, and a free F, Cl or Br atom has its hydride's shift plus that lowering (an atom's from the DFT code's built-in PBE atom)."}, "check_against_measurements": "This reaction counts as unchecked, as the check had too few cases like it. On 20 measured enthalpies of splitting dimers (halides of Li, Na, K, Al, Ga, In, Sn and Fe, and Al2Me6), ωB97M-V is off by a mean of 5 kJ/mol (3.1%), and passes the marks that were set beforehand.", "check_of_the_search": "Of 139 random reactions that were searched again, with 2.5 times the effort and other random starts, 0 of 263 species and 2 of 32 saddles came out over 4 kJ/mol lower. The largest fall in a barrier was 41 kJ/mol (13%). The reaction enthalpies moved by a mean of 0.1 kJ/mol (0.04%). That leaves out 1 whose repeat hadn't ended.", "products_less_reactants": {"enthalpy_at_298_K_kJ_per_mol": {"ωB97M-V": 147.5, "PBE0-D3(BJ)": 136.1, "r²SCAN-D4": 143.5, "ωB97M(2)": 155.4, "CCSD(T)": 154.3}, "agreement": "The 5 values agree on its sign. They span 19 kJ/mol, or 13% of ωB97M-V's.", "its_parts_kJ_per_mol": {"ωB97M-V electronic energy": 159.1, "spin–orbit shift": -0.5, "PBE0-D3(BJ) zero-point energy": -17.8, "heating to 298 K": 6.7}, "PBE0-D3(BJ)_entropy_at_298_K_J_per_mol_K": 232, "ωB97M-V_Gibbs_energy_at_1_bar_kJ_per_mol": {"298 K": 78, "500 K": 30, "700 K": -17}, "D3(BJ)_dispersion's_part_of_PBE0's_value_kJ_per_mol": 13.7}, "ceilings_on_the_rate": {"method": "A rough ceiling, as no path was searched: the equilibrium constant, times the rate at which the two products would rejoin if every collision of hard spheres 5 Å across did so, and at most kT/h. A barrier to rejoining, a change of spin or the need to line up makes the real rate lower, perhaps by powers of ten. It's the forward rate alone, in the high-pressure limit, so a small molecule at a reactor's pressure can be far slower, and a surface far faster. The rates aren't checked against measurements, and an error of 10 kJ/mol changes one 8-fold at 300 °C. The methods share their entropies, whose error can be tenfold too, and isn't in the spread.", "200 °C": {"log10_of_the_rate_per_s": {"ωB97M-V": 5.2, "PBE0-D3(BJ)": 6.4, "r²SCAN-D4": 5.6, "ωB97M(2)": 4.3, "CCSD(T)": 4.4}, "spread_across_methods_in_powers_of_ten": 2.1, "in_ωB97M-V": {"set_by": "the products' parting", "ΔH_kJ_per_mol": 147, "log10_of_the_prefactor_of_exp(−ΔH/RT)_per_s": 21.4}}, "300 °C": {"log10_of_the_rate_per_s": {"ωB97M-V": 8.0, "PBE0-D3(BJ)": 9.0, "r²SCAN-D4": 8.4, "ωB97M(2)": 7.3, "CCSD(T)": 7.4}, "spread_across_methods_in_powers_of_ten": 1.8, "in_ωB97M-V": {"set_by": "the products' parting", "ΔH_kJ_per_mol": 146, "log10_of_the_prefactor_of_exp(−ΔH/RT)_per_s": 21.3}}, "400 °C": {"log10_of_the_rate_per_s": {"ωB97M-V": 10.0, "PBE0-D3(BJ)": 10.9, "r²SCAN-D4": 10.3, "ωB97M(2)": 9.4, "CCSD(T)": 9.4}, "spread_across_methods_in_powers_of_ten": 1.5, "in_ωB97M-V": {"set_by": "the products' parting", "ΔH_kJ_per_mol": 145, "log10_of_the_prefactor_of_exp(−ΔH/RT)_per_s": 21.2}}}, "species": [{"species": "[Hf(OH)4]2", "name": "tetrahydroxohafnium dimer", "formula": "H8Hf2O8", "spin": "singlet", "starts_relaxed": {"by the learned potential": 88, "by DFT, until clearly higher": 3}, "in_PBE0-D3(BJ)": {"bonds_to_the_centre": [{"ligand": "OH", "count": 4, "distances_Å": {"Hf–O": 1.945}, "bond_order": 0.96, "relaxed_force_constant_N_per_m": 276, "ligand's_intrinsic_charge_e": -0.42}, {"ligand": "OH", "count": 2, "distances_Å": {"Hf–O": 1.927}, "bond_order": 1.01, "relaxed_force_constant_N_per_m": 369, "ligand's_intrinsic_charge_e": -0.4}, {"ligand": "OH", "count": 2, "binds": "bridging", "distances_Å": {"Hf–O": [2.118, 2.17]}, "sum_of_those_bonds'_orders": 0.97, "ligand's_intrinsic_charge_e": -0.4}], "angles_degrees": {"O–Hf–O": [68, 90, 91, 102, 112, 122, 157]}, "distance_between_the_centres_Å": 3.564, "bond_order_between_the_centres": 0.0, "centre's_charge_e": {"intrinsic": 1.65, "Bader": 2.75}, "dipole_moment_D": 0.03, "highest_filled_level_eV": -8.33, "orbital_gap_eV": 7.75, "zero_point_energy_kJ_per_mol": 272.0, "entropy_at_298_K_J_per_mol_K": 603, "strongest_harmonic_infrared_bands_[cm⁻¹,km/mol]": [[257, 920], [386, 431], [649, 540], [3991, 539], [4044, 371]], "atoms_Å": "Hf 0.000 0.000 0.000; O 1.811 0.704 0.073; H 2.506 0.828 -0.567; O -0.036 -0.821 -1.743; H -0.087 -1.384 -2.505; O -0.504 -1.860 0.879; H -0.648 -2.658 0.374; O -1.312 1.419 -0.204; H -1.764 1.814 -0.944; Hf -0.632 -1.746 3.042; O -2.430 -2.485 2.991; H -3.111 -2.633 3.641; O -0.594 -0.927 4.786; H -0.544 -0.363 5.548; O -0.157 0.121 2.161; H -0.012 0.918 2.666; O 0.709 -3.141 3.227; H 1.186 -3.518 3.961"}}, {"species": "Hf(OH)4", "name": "tetrahydroxohafnium", "formula": "H4HfO4", "spin": "singlet", "starts_relaxed": {"by the learned potential": 32, "by DFT, until clearly higher": 1}, "in_PBE0-D3(BJ)": {"bonds_to_the_centre": [{"ligand": "OH", "count": 4, "distances_Å": {"Hf–O": 1.926}, "bond_order": 0.98, "relaxed_force_constant_N_per_m": 300, "ligand's_intrinsic_charge_e": -0.42}], "angles_degrees": {"O–Hf–O": [109, 110]}, "centre's_charge_e": {"intrinsic": 1.66, "Bader": 2.73}, "dipole_moment_D": 0.01, "highest_filled_level_eV": -8.64, "orbital_gap_eV": 8.15, "zero_point_energy_kJ_per_mol": 127.1, "entropy_at_298_K_J_per_mol_K": 417, "strongest_harmonic_infrared_bands_[cm⁻¹,km/mol]": [[119, 289], [208, 177], [278, 582], [672, 488], [4024, 729]], "atoms_Å": "Hf 0.000 0.000 0.000; O 0.338 -0.557 -1.812; H 0.394 -1.246 -2.465; O 1.673 0.348 0.888; H 2.307 0.968 1.231; O -1.067 1.604 -0.009; H -1.637 2.209 -0.470; O -0.944 -1.395 0.935; H -1.059 -1.931 1.711"}}], "notes_on_the_results": {"remarks": ["The dimer is bridged by 2 OH."]}, "run_times": ["search over shapes, conformers and spins, with the learned potential OrbMol-v2, 2 runs (9 to 18 atoms): 42 to 449 s each on 4 vCPUs (AMD EPYC).", "PBE0-D3(BJ) relaxations and vibrations, in the DFT code (18 atoms): 1,551 s on 16 vCPUs (Intel Xeon).", "single points in four functionals, with PBE0's charges and bond orders, in the DFT code (18 atoms): 147 s on 16 vCPUs (AMD EPYC).", "PBE0-D3(BJ) relaxations and vibrations, in the DFT code (9 atoms): 409 s on 4 vCPUs (AMD EPYC).", "single points in four functionals, with PBE0's charges and bond orders, in the DFT code (9 atoms): 139 s on 4 vCPUs (AMD EPYC).", "PBE0 single points without and with spin–orbit coupling, in the DFT code (18 atoms): 27 s on 8 vCPUs (AMD EPYC).", "CCSD(T) in a triple-zeta basis, and MP2 in a quadruple-zeta one, in the DFT code (18 atoms): 39 s on one H200.", "PBE0 single points without and with spin–orbit coupling, in the DFT code (9 atoms): 12 s on 4 vCPUs (AMD EPYC).", "CCSD(T) in a triple-zeta basis, and MP2 in a quadruple-zeta one, in the DFT code (9 atoms): 56 s on 16 vCPUs (AMD EPYC)."]}